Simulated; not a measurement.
{"material": "perovskite SrTiO₃ with 3 Ba for Sr in 4 formula units, in the lowest arrangement found, as a (001) film at 0% biaxial strain", "wanted": "its permittivity, soft modes and gap, as a capacitor's dielectric", "series": ["perovskite SrTiO₃ with n times 1 Ba for Sr, in the lowest arrangement found, as a (001) film at 0% biaxial strain: the share changes", "perovskite SrTiO₃ with 3 Ba for Sr in 4 formula units, in the lowest arrangement found, as a (001) film under biaxial strain: the strain changes", "perovskite SrTiO₃ with 3 Ba for Sr in 4 formula units, in the lowest arrangement found, as a (hkl) film at 0% biaxial strain: the film's plane changes"], "method": "Plane-wave PAW DFT in VASP 6.6.1 (a patched build, r10), at 0 K and without spin, in a neutral periodic cell, SrBa₃Ti₄O₁₂. It has a cutoff of 600 eV, mostly the GW potentials, a correction for Pulay stress, and 16 k-points, moved a quarter of a step off Γ. The learned potential PET-MAD searched for distortions from 33 shaken starts, and PBEsol relaxed its lowest 3 minima and went on from the lowest. Each functional relaxed the atoms and the lattice itself, and went on downhill wherever a vibration at Γ was unstable, alone or with a strain, whose stiffness was taken from the learned potential. So only distortions with this cell's period were tried. The film is a bulk cell with no surfaces, which can stretch and shear out of its plane. Its strain is counted from the stress-free cell's lattice in the same functional, made cubic at its own volume, and is positive in tension. Force constants are by central differences: along all 57 directions in PBEsol, and along the soft and polar ones (11 in r²SCAN+rVV10 and 11 in the LDA) in the others, with PBEsol's between the rest. Optical permittivities and Born charges are by perturbation theory, which VASP doesn't have for meta-GGAs. So each permittivity that is labelled r²SCAN+rVV10 has that functional's structure and forces, but PBEsol's optical part and Born charges on that structure. For fields of 1 MV/cm, the atoms are relaxed at fixed strain under the field's forces on their zero-field Born charges, with the symmetry that the field leaves. Gaps are on a finer mesh through Γ. A hybrid's is for the r²SCAN+rVV10 structure, as PBEsol's gap there plus the hybrid's change from it on a coarse mesh. The dielectric-dependent hybrid is PBE0 with its share of exact exchange set to 1 over PBEsol's mean optical permittivity there.", "definitions": "Permittivities are relative and at fixed strain, for one domain with classical ions at 0 K, and have no part from moving walls, hopping defects or carriers. a, b and c are the conventional axes of the ideal perovskite structure, as this cell deforms them. Where it shears them, values along a, b and c are along the three perpendicular directions that lie nearest to them. A mean is a third of the trace. A numerical range is for every force constant being 0.1 eV/Å² stiffer or softer, and a permittivity is given as over a value where a direction that carries a dipole is too flat to resolve. The permittivity between two fields is the change in electric displacement over the change in field, each applied to the relaxed cell. An axis's soft mode is the lowest transverse vibration that gives at least a tenth of the ions' permittivity along it, or else the one that gives most. Where several give about a tenth, a slight change in the forces can change which that is. Even with no strain, a film's plane can split equal vibrations, and so their share. A negative frequency is an imaginary one. A polar distortion is one that allows a polarisation which the ions on their ideal sites wouldn't, and may be only a dopant's off-centring. Shifts are from the nearest ideal sites, less the anions' mean shift. Their polarisation has no part from the electrons, and includes that of the atoms that move around a dopant or vacancy, which isn't ferroelectricity. Space groups hold within 0.012 Å, and coordinations are Hoppe's effective ones. A cell's framework is the bonds of the cations on Ti's sites, up to 1.3 times each one's mean length. The cell counts as its phase while it keeps most of the ideal framework's bonds, gains few others, and keeps roughly its shape, so it may be tilted, distorted, or rebuilt around a dopant.", "known_errors": ["Against measurements, where the first method is judged by marks that were set beforehand. In these checks alone, a cell with any polar distortion counts as having a 1/ε of 0, since none of the measured crystals is ferroelectric.", "1/ε of titanates and KTaO₃ at room temperature, in r²SCAN+rVV10, PBEsol and the LDA: 5 values are off by a mean 46%, 61% and 32%, or with signs −43%, −61% and −12% (mark 20%). That misses. Scored again afterwards, with each polar cell's own permittivity: 5 values are off by a mean 36%, 42% and 32%, or with signs −33%, −41% and −12%.", "1/ε of rutile, titanates and BaZrO₃ under 50 K, in r²SCAN+rVV10, PBEsol and the LDA: 6 values are off by a mean 32%, 49% and 31%, or with signs −27%, −49% and −2.7% (mark 20%). That misses.", "1/ε between undoped oxides or their axes, in r²SCAN+rVV10, PBEsol and the LDA: 20 changes are off by 23%, 24% and 26% of their mean size (mark 50%); the sign is right in 20, 20 and 20 of 20 (mark 80%). That passes. Scored again afterwards, with each polar cell's own permittivity: 20 changes are off by 24%, 26% and 26% of their mean size; the sign is right in 20, 19 and 20 of 20.", "1/ε with doping or alloying, in rutile, perovskites and MgO, where Al in rutile has only a sign, in r²SCAN+rVV10, PBEsol and the LDA: 7 changes are off by 132%, 122% and 136% of their mean size (mark 50%); the sign is right in 8, 5 and 7 of 10 (mark 80%). That misses. Scored again afterwards, with each polar cell's own permittivity: 7 changes are off by 62%, 72% and 63% of their mean size; the sign is right in 8, 6 and 7 of 10.", "Whether a crystal, alloy or strained film is ferroelectric when cold, in r²SCAN+rVV10, PBEsol and the LDA: it's right in 17, 15 and 17 of 19 (mark 80%). That passes.", "Anatase's soft mode under strain, with no measurement on strained rutile, in r²SCAN+rVV10, PBEsol and the LDA: 3 changes are off by 113%, 121% and 62% of their mean size (mark 50%); the sign is right in 3, 3 and 3 of 3 (mark 100%). That misses.", "SrTiO₃'s permittivity between ±1 MV/cm at room temperature, from a fit that is probably extrapolated, and which of two directions in rutile a field lowers more, in r²SCAN+rVV10, PBEsol and the LDA: 1 value is off by 39%, 54% and 17%, or with signs 39%, 54% and 17% (mark 30%); the sign is right in 1, 1 and 1 of 1 (mark 100%). That misses.", "Undoped oxides' soft modes at room temperature, in r²SCAN+rVV10, PBEsol and the LDA: 11 values are off by a mean 17%, 27% and 15%, or with signs −14%, −27% and −9% (mark 15%). That misses.", "Lattice constants from rutile to RuO₂, IrO₂ and SnO₂, in r²SCAN+rVV10, PBEsol and the LDA: 6 changes are off by 10%, 17% and 16% of their mean size (mark 20%); the sign is right in 6, 6 and 6 of 6 (mark 100%). That passes.", "Undoped oxides' lattice constants at room temperature, in r²SCAN+rVV10, PBEsol and the LDA: 12 values are off by a mean 0.2%, 0.3% and 1.2%, or with signs −0.2%, −0.3% and −1.2% (mark 0.5%). That passes.", "Undoped oxides' optical permittivity, which for the first method is PBEsol's on its structure, in r²SCAN+rVV10, PBEsol and the LDA: 7 values are off by a mean 15%, 16% and 15%, or with signs 15%, 16% and 15% (mark 10%). That misses.", "Undoped oxides' gaps, mostly optical ones, in HSE06, the dielectric-dependent hybrid, r²SCAN+rVV10, PBEsol and the LDA: 18 values are off by a mean 8%, 6%, 29%, 42% and 40%, or with signs −2.6%, 3.0%, −29%, −42% and −40% (mark 10%); 11 changes are off by 38%, 20%, 38%, 48% and 43% of their mean size (mark 50%); the sign is right in 10, 11, 10, 9 and 10 of 11 (mark 80%). That passes.", "Undoped SrTiO₃ is slightly ferroelectric here in r²SCAN+rVV10 and PBEsol, but not in the LDA, so a change that undoes this can raise its permittivity. The real crystal isn't polar even when cold, because of its ions' quantum motion, which is left out here.", "A ferroelectric cell's permittivity is that of one frozen domain. So a dopant or strain that makes it more polar can lower it here, and yet raise it at room temperature, by bringing the Curie point nearer. No such permittivity has a check against measurements.", "A finer k-mesh moved a soft mode's force constant by up to 0.1 eV/Å² in rutile, anatase and SrTiO₃, which is about 3% of a permittivity of 100, and 30% of one of 1,000. Equivalent axes can differ by as much. Four cases were repeated whole on finer meshes, which moved their gaps by under 1%.", "In the first 63 repeats in Quantum ESPRESSO, with other potentials, PBEsol's 1/ε differed by a median 3%. Soft crystals differed more: KTaO₃'s permittivity was about 330 here and 2,500 there, and BaO's 109 and 75.", "A doped cell is one arrangement, and not an average over them. So the arrangement, and the cell's shape, can decide the sign of a change, and of a trend with the share.", "The learned potential slightly favours polar forms. Of the first 135 cells that were searched again from another seed, two ended lower, by 1 and 4 meV per formula unit. "], "doubts": ["Some of these results are doubtful; see the notes after them."], "static_permittivity_normal_to_the_film": {"r²SCAN+rVV10": 70.4, "PBEsol": 78.9, "LDA": 160}, "static_permittivity_along_a_b_c": {"r²SCAN+rVV10": [70.3, 70.3, 70.3], "PBEsol": [79.0, 79.0, 78.9], "LDA": [140, 140, 160]}, "mean_static_permittivity": {"r²SCAN+rVV10": 70.3, "PBEsol": 79.0, "LDA": 146}, "principal_static_permittivities": {"r²SCAN+rVV10": [40.1, 84.2, 86.6], "PBEsol": [46.1, 93.7, 97.1], "LDA": [83.5, 172, 184]}, "optical_permittivity_along_a_b_c": {"PBEsol on the r²SCAN+rVV10 structure": [6.03, 6.03, 6.05], "PBEsol": [6.06, 6.06, 6.09], "LDA": [6.32, 6.32, 6.37]}, "normal to the film": {"static_permittivity's_numerical_range": {"r²SCAN+rVV10": [68.5, 72.4], "PBEsol": [76.5, 81.6], "LDA": [151, 170]}, "permittivity_between_fields_of_±1_MV_per_cm": {"r²SCAN+rVV10": 277, "PBEsol": 280, "LDA": 250}, "polarisation_gained_in_each_field_uC_per_cm2": {"r²SCAN+rVV10": [44.0, 4.93], "PBEsol": [43.92, 5.42], "LDA": [35.97, 8.12]}, "energy_stored_in_each_field_J_per_cm3": {"r²SCAN+rVV10": [4.24, 2.31], "PBEsol": [3.77, 2.51], "LDA": [3.08, 3.48]}}, "soft_mode_along_a_b_c_per_cm": {"r²SCAN+rVV10": [167, 167, 169], "PBEsol": [155, 155, 157], "LDA": [94, 94, 101]}, "its_share_of_the_ions'_permittivity": {"r²SCAN+rVV10": [0.25, 0.25, 0.35], "PBEsol": [0.23, 0.23, 0.32], "LDA": [0.2, 0.2, 0.16]}, "the_cell's_lowest_and_highest_optical_vibration_per_cm": {"PBEsol": [92, 782]}, "gap_eV": {"r²SCAN+rVV10": 2.63, "PBEsol": 2.22, "LDA": 2.03, "HSE06": 3.74, "dielectric-dependent hybrid": 3.73}, "dielectric-dependent_hybrid's_share_of_exact_exchange": 0.166, "space_group": {"r²SCAN+rVV10": "Pm, with a polar distortion", "PBEsol": "Pm, with a polar distortion", "LDA": "Pm, with a polar distortion"}, "a_b_c_A": {"r²SCAN+rVV10": [3.978, 3.978, 3.977], "PBEsol": [3.966, 3.966, 3.964], "LDA": [3.925, 3.925, 3.923]}, "angles_deg": {"r²SCAN+rVV10": [89.9, 89.9, 90.0], "PBEsol": [89.9, 89.9, 90.0], "LDA": [89.9, 89.9, 90.0]}, "volume_per_formula_unit_A3": {"r²SCAN+rVV10": 62.93, "PBEsol": 62.34, "LDA": 60.42}, "mean_polar_shift_of_Ti_along_a_b_c_A": {"r²SCAN+rVV10": [-0.092, -0.092, -0.091], "PBEsol": [-0.09, -0.09, -0.088], "LDA": [-0.064, -0.064, -0.06]}, "polarisation_of_the_ions'_shifts_by_formal_charges_uC_per_cm2": {"r²SCAN+rVV10": 21.0, "PBEsol": 20.9, "LDA": 15.2}, "mean_angle_at_the_anions_that_join_octahedra_deg": {"r²SCAN+rVV10": 173.1, "PBEsol": 173.1, "LDA": 175.0}, "as_a_film": {"normal_along_a_b_c": [0.0, 0.0, 1.0], "mean_stress_in_the_plane_GPa": {"r²SCAN+rVV10": -0.1, "PBEsol": -0.1, "LDA": -0.1}, "energy_over_the_stress-free_cell_meV_per_formula_unit": {"r²SCAN+rVV10": 0.2, "PBEsol": 0.1, "LDA": 0.0}}, "what_explains_them_in_r²SCAN+rVV10": {"by_element": {"Ba": {"mean_bond_A": 2.818, "shortest_bond_A": 2.75, "coordination": 11.9, "largest_shift_A": 0.09, "mean_PBEsol_born_charge_along_a_b_c_e": [2.78, 2.78, 2.78]}, "Sr": {"mean_bond_A": 2.78, "shortest_bond_A": 2.692, "coordination": 11.7, "largest_shift_A": 0.12, "mean_PBEsol_born_charge_along_a_b_c_e": [2.6, 2.6, 2.61]}, "Ti": {"mean_bond_A": 1.956, "shortest_bond_A": 1.872, "coordination": 5.4, "largest_shift_A": 0.17, "mean_PBEsol_born_charge_along_a_b_c_e": [6.43, 6.43, 6.46]}, "O": {"largest_shift_A": 0.05, "mean_PBEsol_born_charge_along_a_b_c_e": [-3.06, -3.06, -3.07]}}, "framework's_bonds": {"ideal": 24, "lost": 0, "new": 0}, "valence_edge": {"over_the_mean_potential_at_the_oxygen_cores_eV": 122.09, "elements'_shares": {"O": 0.99}}, "conduction_edge": {"over_the_mean_potential_at_the_oxygen_cores_eV": 124.72, "elements'_shares": {"Ti": 0.9, "O": 0.08}}}, "changes": {"from": "perovskite SrTiO₃ with 3 Ba for Sr in 4 formula units, in the lowest arrangement found, stress-free", "1000 over the mean static permittivity": {"r²SCAN+rVV10": -0.2, "PBEsol": -0.1, "LDA": 0.4, "methods_agree_on_the_sign": "too close to tell"}, "the gap, in eV": {"r²SCAN+rVV10": 0.01, "PBEsol": 0.02, "LDA": 0.02, "HSE06": 0.01, "dielectric-dependent hybrid": 0.01, "methods_agree_on_the_sign": "too close to tell"}}, "r²SCAN+rVV10_structure": {"cell_A": [[3.978, 3.978, 0.0], [3.978, -3.978, 0.0], [-0.018, -0.018, -7.953]], "fractional_positions": {"Ba": "0.9946 0.0000 0.5026; 0.4952 0.5000 0.5026; 0.4953 0.5000 0.0024", "Sr": "0.9889 0.0000 0.0048", "Ti": "0.9851 0.5000 0.7606; 0.9846 0.5000 0.2552; 0.4841 0.0000 0.7604; 0.4833 0.0000 0.2550", "O": "0.0045 0.5000 0.4936; 0.0053 0.5000 0.9956; 0.2566 0.2457 0.7512; 0.5041 0.0000 0.4937; 0.2556 0.2450 0.2433; 0.5095 0.0000 0.9955; 0.2566 0.7543 0.7512; 0.2556 0.7550 0.2433; 0.7601 0.2510 0.7514; 0.7601 0.7490 0.7514; 0.7604 0.2506 0.2431; 0.7604 0.7494 0.2431"}}, "notes_on_the_results": {"doubts": ["The functionals differ more than twofold on the static permittivity normal to the film.", "The dopants have one of several orientations to the film, the same at every strain. In the stress-free cell, PBEsol's permittivity is 88.6 normal to this plane, and 73.4 to 88.6 over the planes that are equivalent without dopants or distortions.", "In r²SCAN+rVV10, PBEsol and the LDA a field of 1 MV/cm seems to switch the cell to another polarisation or form, which may even lie slightly lower, so the permittivity between the fields includes that jump, and may not be reversible.", "In r²SCAN+rVV10, PBEsol and the LDA the cell is polar, so its permittivity may be a frozen ferroelectric's, and far from that at room temperature."]}, "run_times": ["a search with the learned potential PET-MAD, 2 runs (20 atoms): 74 to 95 s each on 16 vCPUs (AMD EPYC).", "PBEsol relaxation in VASP, 8 runs (20 atoms): 146 to 537 s each on 16 vCPUs (AMD EPYC, Intel Xeon).", "PBEsol forces on displaced atoms in VASP, 8 runs (20 atoms): 1,089 to 1,445 s each on 16 vCPUs (AMD EPYC).", "r²SCAN+rVV10 relaxation in VASP, 2 runs (20 atoms): 1,012 to 1,425 s each on 16 vCPUs (AMD EPYC).", "PBEsol permittivity and Born charges by perturbation theory in VASP, 3 runs (20 atoms): 853 to 1,709 s each on 16 vCPUs (AMD EPYC).", "r²SCAN+rVV10 forces on displaced atoms in VASP, 10 runs (20 atoms): 437 to 1,035 s each on 16 vCPUs (AMD EPYC, Intel Xeon).", "r²SCAN+rVV10 relaxation under constant forces in VASP, 5 runs (20 atoms): 752 to 1,394 s each on 16 vCPUs (AMD EPYC).", "r²SCAN+rVV10 levels on a fine mesh in VASP (20 atoms): 439 s on 16 vCPUs (AMD EPYC).", "PBEsol relaxation under constant forces in VASP, 2 runs (20 atoms): 315 to 805 s each on 16 vCPUs (AMD EPYC).", "PBEsol levels on a fine mesh in VASP, 3 runs (20 atoms): 173 to 229 s each on 16 vCPUs (AMD EPYC).", "LDA relaxation in VASP, 2 runs (20 atoms): 273 to 351 s each on 16 vCPUs (AMD EPYC).", "LDA forces on displaced atoms in VASP, 4 runs (20 atoms): 135 to 752 s each on 16 vCPUs (AMD EPYC, Intel Xeon).", "LDA permittivity and Born charges by perturbation theory in VASP (20 atoms): 835 s on 16 vCPUs (AMD EPYC).", "LDA relaxation under constant forces in VASP, 2 runs (20 atoms): 335 to 457 s each on 16 vCPUs (AMD EPYC).", "LDA levels on a fine mesh in VASP (20 atoms): 151 s on 16 vCPUs (AMD EPYC).", "HSE06 single point in VASP, 2 runs (20 atoms): 292 to 362 s each on 32 vCPUs (AMD EPYC, Intel Xeon).", "dielectric-dependent hybrid single point in VASP (20 atoms): 368 s on 32 vCPUs (AMD EPYC)."]}